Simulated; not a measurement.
{"fragment": "Cl", "formula": "Cl", "covered_by": "C*, 12 in the cell, or 8.9 a nm²", "face": "Mo₃Si(110)", "about": "Part of a network of reactions for the thermal atomic layer deposition of Mo3Si on itself. The slab was cut from the crystal at rev-vdW-DF2's lattice (a = 4.891 Å), and is 6.7 Å thick, with its lowest 44% of atoms held and Si outermost. In rev-vdW-DF2 it had the lowest surface energy of 15 endings of 5 low-index faces that aren't polar, each in its smallest cell, at chemical potentials midway between those of the film's equilibria with its two neighbouring solids. In rev-vdW-DF2's tests of this slab with Cl, CO and an adatom, a finer k-mesh than the energies' moved an energy of adsorption by up to 0.008 eV (0.5%), a wider cell (where the site was the same) by 0.005 eV (0.3%), and more held layers by 0.05 eV (3.1%), where the percentages are of those energies' mean size.", "method": "Plane-wave PAW DFT in our DFT code. rev-vdW-DF2 made the structures and vibrations, from starts that learned potentials proposed, and r²SCAN+rVV10, optB88-vdW and RPBE are single points on those structures. optB88-vdW is close kin to rev-vdW-DF2, so their agreement shows little. RPBE has no dispersion, so it binds large fragments too weakly, to the slab and to each other. A star marks what is adsorbed. Energies are electronic, with no zero-point energy unless they say so. PET-MAD ran with D3 dispersion. The slab is Mo48Si24, with its lowest 32 atoms held, in a cell of 1.35 nm² by 22.5 Å, with a dipole correction. Its k-mesh is 2×2 shifted for structures and 3×3 shifted for energies, which are extrapolated from a Gaussian smearing of 0.2 eV. Each energy had a search for lower electronic states. rev-vdW-DF2's also tested for a magnet, and the other methods have spin only where it found one. In a bond or a structure the slab's atoms are marked (s) and the layer's (l), and z is from the slab's highest atom under the layer alone. Atoms count as bonded within 1.22 times the sum of their covalent radii plus 0.1 Å, and hollows of different stacking aren't told apart. Wavenumbers are with the slab held still, so by the reduced mass the stretch of a bond to one of its atoms is too low, by up to about half where that atom is much the lighter. The layer is held still too, so the stretch of a heavy atom's bond to one of its light atoms can be several times too low. The layer's copies are spectators, and whatever the equation names is added to them. Every structure has that same count, which stay whole on the slab but are arranged anew, and its energy is taken against the layer alone, as its own search arranged it, which needn't be the lowest way. What is added can squeeze the spectators into the rest of a small cell, which can cost more than on a wide face at this coverage. Only a metal atom that is added, bare or in a complex, may bond to spectators, and not if one of its ligands is their like. Any other bond to one counts as another species, and so as another step. Whether such a layer would form, or last at a process's temperature, isn't tested here.", "the_layer_alone_in_rev-vdW-DF2": {"copies_by_their_bonds": {"C to 2 Mo and 2 Si": 6, "C to 3 Mo and 1 Si": 2, "C to 4 Mo and 1 Si": 2, "C to 5 Mo and 1 Si": 2}, "copies_under_a_slab_atom": 4, "it_rebuilds_the_face": "It moves atoms of the slab by up to about 1.6 Å."}, "known_errors": ["Against 9 binding energies of H, O and small molecules on Ru, Rh and Ir, derived from measurements, the mean absolute error was 0.33 eV (29% of the mean size) in rev-vdW-DF2, 0.49 (43%) in r²SCAN+rVV10, 0.33 (29%) in optB88-vdW and 0.29 (25%) in RPBE. In rev-vdW-DF2, all of them were too strong. RPBE's error is mostly that of NH₃ and two alkanes, which it binds too weakly or not at all. In rev-vdW-DF2, 7 differences between them of over 0.2 eV (0.61 on average) were 25% off, and 100% had the right sign. So rev-vdW-DF2 missed our pass mark (0.2 eV and 25%, with differences under 50% off and 85% right in sign). Trends between faces are barely tested. No measured case had a halogen, a precursor or a large ligand, or was on Mo or a compound.", "That check is of clean faces. Among spectators only two values were checked, water's binding among O on Ru and CO's barrier to burning among O on Rh (with 0.44 of a layer, against the measured 0.5), and the mean absolute error was 0.18 eV (20% of the mean size) in rev-vdW-DF2, 0.33 (37%) in r²SCAN+rVV10, 0.18 (21%) in optB88-vdW and 0.27 (30%) in RPBE. These are too few for a pass.", "A lower arrangement may exist. A fragment that is no step's reactant has seldom had such a start.", "Of 161 random states and tops on covered faces, a search twice as long from another seed found one lower by over 0.1 eV for 29 (18%), by 1.12 eV at most, and only a higher one for 25. It found one for 1 of the 2 that had none.", "In 14 random cases with no spin in the narrower cells, VASP's r²SCAN+rVV10 gave the saddles' heights over their two ends within 0.008 eV of this program's on average (1.0% of their mean size), and 0.04 eV at worst."], "search": "The learned potential PET-MAD relaxed 116 starts, and then 64 changes to the lowest. Some were set aside, as two spectators came within bonding distance (38 starts); one of the slab's atoms left its site (2 starts). Another learned potential relaxed the lowest again. DFT relaxed 3 of the proposed structures.", "reaction": "Cl(g) → Cl*", "its_energy_eV": {"covered": {"rev-vdW-DF2": -3.68, "r²SCAN+rVV10": -3.79, "optB88-vdW": -3.7, "RPBE": -3.39, "range": "0.40 eV, 11% of their mean size (0.11 eV without RPBE)", "signs": "agree"}, "clean": {"rev-vdW-DF2": -3.34, "r²SCAN+rVV10": -3.35, "optB88-vdW": -3.31, "RPBE": -2.87}}, "rise_from_the_clean_face_eV": {"rev-vdW-DF2": -0.34, "r²SCAN+rVV10": -0.44, "optB88-vdW": -0.39, "RPBE": -0.52, "range": "0.18 eV, 43% of their mean size (0.10 eV without RPBE)", "signs": "agree"}, "in_rev-vdW-DF2": {"bonded": "Cl to 1 Si", "bonded_on_the_clean_face": "Cl to 1 Mo and 1 Si", "bonds_to_the_slab_Å": {"Cl1–Si(s)": [2.08]}, "bader_charge_e": -0.75, "work_function_eV": {"the_layer_alone": 4.73, "with_it": 5.03}, "to_the_nearest_spectators_Å": ["Cl1–C(l) 3.31", "Cl1–C(l) 3.32", "Cl1–C(l) 3.32"], "structure_Å": "Cl1 0.00 0.00 1.65; Si(s) 0.54 0.41 -0.33; C(l) 0.62 2.24 -0.71; C(l) -0.71 -0.20 -1.59; C(l) 2.13 -0.52 -0.84"}, "notes_on_the_results": {"doubts": ["Cl*, with the layer, moves an atom of the slab by about 1.6 Å, so it doesn't simply lie on the face as that was cut."]}, "run_times": ["a search for a fragment's layers with the learned potential PET-MAD (92 atoms): 2,992 s on 16 vCPUs (AMD EPYC).", "anneals by molecular dynamics, and relaxations with a learned potential, and not DFT (84 atoms): 124 s on one shared H100.", "relaxations with a learned potential, and not DFT, 2 runs (84 to 85 atoms): 2 s each on one shared H100.", "rev-vdW-DF2 relaxation of a slab in our DFT code, 8 runs (84 to 85 atoms): 59 to 252 s each on 16 vCPUs (AMD EPYC, Intel Xeon).", "rev-vdW-DF2 single point on a slab in our DFT code, with a search for lower electronic states, 4 runs (84 to 85 atoms): 28 to 516 s each on 16 vCPUs (AMD EPYC, Intel Xeon).", "a search for a fragment's poses with the learned potential PET-MAD (73 atoms): 57 s on 16 vCPUs (AMD EPYC).", "a search for a fragment's poses among spectators with the learned potential PET-MAD (85 atoms): 978 s on 16 vCPUs (Intel Xeon).", "r²SCAN+rVV10 single point on a slab in our DFT code, with a search for lower electronic states, 2 runs (84 to 85 atoms): 156 to 302 s each on 16 vCPUs (AMD EPYC, Intel Xeon).", "optB88-vdW single point on a slab in our DFT code, with a search for lower electronic states, 2 runs (84 to 85 atoms): 71 to 98 s each on 16 vCPUs (AMD EPYC, Intel Xeon).", "RPBE single point on a slab in our DFT code, with a search for lower electronic states, 2 runs (84 to 85 atoms): 107 to 152 s each on 16 vCPUs (Intel Xeon).", "rev-vdW-DF2 force constants of an adsorbate by finite differences in our DFT code (85 atoms): 105 s on 16 vCPUs (AMD EPYC)."]}